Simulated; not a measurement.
{"formula": "C15H11ClLiN3O4", "space_group": "P-1", "property": "Bader charges", "method": {"name": "r²SCAN+rVV10, with Bader's analysis of the density", "program": "our DFT code", "known_error": "In our tests on over 100 crystals, our DFT code's and VASP's mean charges of an element differed by 0.01 e in the median, and by about 0.3 e at most, in perchlorates, where our DFT code's match a calculation with all the electrons."}, "notes": ["Sites are numbered by element in the order of the structure's list, and are given only where an element's atoms differ by 0.05 e or more.", "A Bader charge is not an oxidation state: in a salt it's usually smaller, and in an alloy it also counts how the atoms share the space.", "Our own script averages the atoms' charges, and gives any maximum of the density on a bond between two like atoms of a non-metal or metalloid to those atoms.", "The remaining notes are on the crystal's structure and ground state.", "In a crystal of molecules, the gap in r²SCAN+rVV10 was typically 35 to 45% narrower than by G₀W₀ in our tests."], "caution": "The crystal's structure or ground state is in some doubt; see the notes after the results.", "values": {"mean_charges_e": {"Li": 0.91, "C": 0.21, "O": -1.07, "N": -1.32, "H": 0.08, "Cl": 3.34}, "charges_of_unlike_sites_e": {"C1": 0.57, "C2": -0.03, "C3": 0.54, "C4": 0.56, "C5": 0.57, "C6": -0.02, "C7": 0.55, "C8": -0.03, "C9": -0.03, "C10": -0.02, "C11": 0.56, "C12": -0.02, "C13": -0.02, "C14": -0.01, "C15": -0.03, "H1": 0.06, "H2": 0.08, "H3": 0.07, "H4": 0.08, "H5": 0.07, "H6": 0.11, "H7": 0.09, "H8": 0.07, "H9": 0.08, "H10": 0.07, "H11": 0.09}, "mean_basin_volumes_Å3": {"Li": 3.2, "C": 10.2, "O": 17.0, "N": 14.7, "H": 6.3, "Cl": 5.3}}, "structure": {"cell": {"a": 8.699, "b": 9.076, "c": 10.4, "alpha": 102.85, "beta": 106.19, "gamma": 110.06}, "sites": [["Li", "2i", 0.0397, 0.1562, 0.3808], ["C", "2i", 0.0035, 0.7333, 0.8655], ["C", "2i", 0.0832, 0.6815, 0.9715], ["C", "2i", 0.1299, 0.2017, 0.1292], ["C", "2i", 0.1402, 0.7436, 0.4013], ["C", "2i", 0.1585, 0.6666, 0.7314], ["C", "2i", 0.2029, 0.2054, 0.0259], ["C", "2i", 0.1908, 0.6659, 0.5989], ["C", "2i", 0.2047, 0.6204, 0.9539], ["C", "2i", 0.2419, 0.61, 0.8318], ["C", "2i", 0.2526, 0.685, 0.3584], ["C", "2i", 0.2988, 0.0816, 0.235], ["C", "2i", 0.3011, 0.599, 0.5611], ["C", "2i", 0.3281, 0.1426, 0.0292], ["C", "2i", 0.3327, 0.6093, 0.4392], ["C", "2i", 0.3775, 0.0796, 0.1355], ["O", "2i", 0.1388, 0.0893, 0.6941], ["O", "2i", 0.2578, 0.1773, 0.5308], ["O", "2i", 0.4008, 0.3404, 0.778], ["O", "2i", 0.4081, 0.08, 0.6941], ["N", "2i", 0.0442, 0.7279, 0.7505], ["N", "2i", 0.1087, 0.7347, 0.5183], ["N", "2i", 0.1775, 0.1402, 0.2325], ["H", "2i", 0.0531, 0.6908, 0.0663], ["H", "2i", 0.0726, 0.8016, 0.3402], ["H", "2i", 0.1637, 0.2549, 0.9433], ["H", "2i", 0.2721, 0.5817, 0.0351], ["H", "2i", 0.278, 0.6998, 0.2649], ["H", "2i", 0.3335, 0.5591, 0.8163], ["H", "2i", 0.3362, 0.036, 0.3214], ["H", "2i", 0.3609, 0.5396, 0.6258], ["H", "2i", 0.3862, 0.144, 0.9497], ["H", "2i", 0.4192, 0.5601, 0.408], ["H", "2i", 0.4754, 0.0304, 0.1435], ["Cl", "2i", 0.3026, 0.1715, 0.6747]], "relaxed_in": "r²SCAN+rVV10", "starting_structure": "a measured one from the Crystallography Open Database"}, "ground_state": {"method": "r²SCAN+rVV10", "program": "our DFT code", "energy_above_hull_meV_per_atom": 471, "magnetic_order": "none"}, "notes_on_the_results": {"notes": ["The remaining notes are on the crystal's structure and ground state.", "The crystal's relaxation moved far from the starting structure.", "Its volume ends 6% smaller and its cell's b ends 6% shorter than in the measured structure from which it began. The calculation leaves out thermal and zero-point expansion."]}, "run_times": {"this_property": ["Our DFT code, r²SCAN+rVV10 single point with Bader charges (70 atoms, 72 k-points): 81 s on 16 vCPUs (Intel Xeon)."]}}